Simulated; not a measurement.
{"step": "MoF6* → MoF5* + F*", "covered_by": "Al*, 6 in the cell, or 5.4 a nm²", "face": "Mo(321)", "about": "Part of a network of reactions for the thermal atomic layer deposition of Mo on itself. The slab was cut from the crystal at rev-vdW-DF2's lattice (a = 3.149 Å), and is 8.2 Å thick, with its lowest 45% of atoms held. It has narrow (110) terraces, between close-packed steps. In rev-vdW-DF2's tests of this slab with Cl, CO and an adatom, a finer k-mesh than the energies' moved an energy of adsorption by up to 0.02 eV (0.9%), a wider cell (where the site was the same) by 0.010 eV (0.5%), and more held layers by 0.007 eV (0.4%), where the percentages are of those energies' mean size.", "method": "Plane-wave PAW DFT in our DFT code. rev-vdW-DF2 made the structures and vibrations, from starts that learned potentials proposed, and r²SCAN+rVV10, optB88-vdW and RPBE are single points on those structures. optB88-vdW is close kin to rev-vdW-DF2, so their agreement shows little. RPBE has no dispersion, so it binds large fragments too weakly, to the slab and to each other. A star marks what is adsorbed. Energies are electronic, with no zero-point energy unless they say so. PET-MAD ran with D3 dispersion. The slab is Mo66, with its lowest 30 atoms held, in a cell of 1.11 nm² by 25 Å, with a dipole correction. Its k-mesh is 2×2 shifted for structures and 3×3 for energies, which are extrapolated from a Gaussian smearing of 0.2 eV. Each energy had a search for lower electronic states. rev-vdW-DF2's also tested for a magnet, and the other methods have spin only where it found one. In a bond or a structure the slab's atoms are marked (s) and the layer's (l), and z is from the slab's highest atom under the layer alone. Atoms count as bonded within 1.22 times the sum of their covalent radii plus 0.1 Å, and hollows of different stacking aren't told apart. Wavenumbers are with the slab held still, so by the reduced mass the stretch of a bond to one of its atoms is too low, by up to about half where that atom is much the lighter. The layer is held still too, so the stretch of a heavy atom's bond to one of its light atoms can be several times too low. The layer serves as the surface. Its atoms stay near their places in the lowest arrangement found in which all touch the slab, and none of the slab's moves by over about 1.8 Å. Each energy is taken against that layer alone. Whatever the equation names is added to the whole layer. Whether such a layer would form, or last at a process's temperature, isn't tested here. Each reactant and product is at its lowest found, in a cell of its own with the whole layer.", "the_layer_alone_in_rev-vdW-DF2": {"copies_by_their_bonds": {"Al to 6 Mo": 6}, "contacts_of_bonding_length_between_copies": {"Al–Al": 6}}, "search": "The learned potential PET-MAD began 18 scans and 40 guesses with the bonds half made, and refined the lowest. DFT tried 2 of its lowest paths, and a lower one may exist. Moves between sites are taken to be faster than the step.", "known_errors": ["Against 15 barriers of small molecules on Ru, Rh, Ir and NiAl, derived from measurements (three are those of functionals that match molecular beams, one of them RPBE), the mean absolute error was 0.41 eV (46% of the mean size) in rev-vdW-DF2, 0.50 (55%) in r²SCAN+rVV10, 0.35 (39%) in optB88-vdW and 0.16 (18%) in RPBE. On average rev-vdW-DF2 put the 7 from the gas 0.56 eV (77%) too low, the 5 splittings on the surface 0.29 eV (31%) too low and the 3 recombinations 0.28 eV (22%) too high. In rev-vdW-DF2, 29 differences between them of over 0.2 eV (0.87 on average) were 58% off, and 86% had the right sign. So rev-vdW-DF2 missed our pass mark (0.2 eV and 25%, with differences under 50% off and 85% right in sign). RPBE met it. Trends between faces are barely tested. No measured case had a halogen, a precursor or a large ligand, or was on Mo or a silicide.", "In all 26 whole reactions that were checked against tabulated enthalpies (of metal halides, carbonyls and RuO₄), all four methods put the way from the gaseous precursor to the film too far uphill, by a mean 1.6 to 1.9 eV a molecule (47% to 57% of the mean size). Their spread doesn't show this error, and how it's shared among the steps is unknown.", "That check is of clean faces. Among spectators only two values were checked, water's binding among O on Ru and CO's barrier to burning among O on Rh (with 0.44 of a layer, against the measured 0.5), and the mean absolute error was 0.18 eV (20% of the mean size) in rev-vdW-DF2, 0.33 (37%) in r²SCAN+rVV10, 0.18 (21%) in optB88-vdW and 0.27 (30%) in RPBE. These are too few for a pass.", "A lower arrangement may exist. A fragment that is no step's reactant has seldom had such a start.", "Of 161 random states and tops on covered faces, a search twice as long from another seed found one lower by over 0.1 eV for 29 (18%), by 1.12 eV at most, and only a higher one for 25. It found one for 1 of the 2 that had none.", "In 14 random cases with no spin in the narrower cells, VASP's r²SCAN+rVV10 gave the saddles' heights over their two ends within 0.008 eV of this program's on average (1.0% of their mean size), and 0.04 eV at worst."], "outcome": "The top is a saddle that was converged on DFT's forces, with a negative curvature along its mode. DFT relaxations from its two sides gave the structures before and after it. Those could stop at 0.05 eV/Å, so either may be a shelf and no true minimum.", "top_above_the_reactants_eV": {"covered": {"rev-vdW-DF2": 0.02, "r²SCAN+rVV10": -0.09, "optB88-vdW": 0.02, "RPBE": -0.01, "range": "0.11 eV, of values near zero (0.11 eV without RPBE)"}}, "top_above_the_free_molecule_eV": {"covered": {"rev-vdW-DF2": -3.34, "r²SCAN+rVV10": -4.08, "optB88-vdW": -3.53, "RPBE": -1.69, "range": "2.39 eV, 76% of their mean size (0.74 eV without RPBE)", "signs": "agree"}}, "rates": {"about": "By transition-state theory, at kT/h over the highest in free energy of the top and the two sides, with no tunnelling, diffusion or count of equivalent paths. Where two fragments meet, a constant is per site, and is to be multiplied by both coverages. The adsorbate's atoms vibrate harmonically on a rigid slab, with imaginary modes and those under 50 cm⁻¹ raised to that, which understates the entropy of what is loosely bound. They leave out the layer's own vibrations and the entropy of its arrangements. The products apart have no energy here, so no rise to them is counted.", "°C": [200, 300, 400], "forward": {"rev-vdW-DF2_zero_point_change_to_the_top_eV": -0.02, "rev-vdW-DF2_prefactor_over_the_top_at_300_°C_per_s": "5.7e+12", "log10_rate_constant_per_s": {"rev-vdW-DF2": [12.7, 12.7, 12.7], "r²SCAN+rVV10": [13.0, 13.1, 13.1], "optB88-vdW": [12.8, 12.8, 12.8], "RPBE": [13.0, 13.0, 13.0], "range": [0.3, 0.4, 0.4], "range_without_RPBE": [0.3, 0.4, 0.4]}}, "from_the_gas": {"about": "Of an ideal gas that is trapped at every collision, and then either leaves or takes this step, on 15 sites a nm².", "collisions_per_site_and_s_at_10_Pa": [5600.0, 5100.0, 4700.0], "log10_chance_per_collision": {"rev-vdW-DF2": [0.0, 0.0, 0.0], "r²SCAN+rVV10": [0.0, 0.0, 0.0], "optB88-vdW": [0.0, 0.0, 0.0], "RPBE": [0.0, 0.0, 0.0], "range": [0.0, 0.0, 0.0], "range_without_RPBE": [0.0, 0.0, 0.0]}}}, "in_rev-vdW-DF2": {"apart": {"MoF6*": "Mo to 1 Al and 4 Mo; F to 1 Mo (×2); F to 1 Al (×2); F to 2 Mo"}, "along_the_path": {"before": {"eV_against_the_top_on_the_structures_mesh": -0.03, "parting_Mo1–F5_Å": 2.11, "bonded": "Mo to 1 Al and 4 Mo; F to 1 Mo (×2); F to 1 Al (×2); F to 2 Mo"}, "top": {"eV_against_the_top_on_the_structures_mesh": 0.0, "parting_Mo1–F5_Å": 2.28, "bonded": "Mo to 2 Al and 3 Mo; F to 1 Mo (×2); F to 1 Al (×2); F to 2 Mo"}, "after": {"eV_against_the_top_on_the_structures_mesh": -0.65, "parting_Mo1–F5_Å": 3.31, "bonded": "Mo to 2 Al and 3 Mo; F to 1 Mo (×2); F to 1 Al (×2); F to 3 Mo"}}, "at_the_top": {"bonds_to_the_slab_Å": {"Mo1–Mo(s)": [2.84, 2.88, 3.01], "Mo1–Al(l)": [3.11, 3.3], "F2–Mo(s)": [2.19], "F3–Al(l)": [1.76], "F4–Mo(s)": [2.13], "F5–Mo(s)": [2.23, 2.25], "F6–Al(l)": [1.78]}, "own_bonds_Å": {"Mo1–F2": 2.02, "Mo1–F3": 2.2, "Mo1–F4": 2.0, "Mo1–F5": 2.28, "Mo1–F6": 2.16, "Mo1–F7": 1.91}, "bader_charge_e": -2.48, "bader_charges_e": {"Mo1": 1.79, "F2": -0.66, "F3": -0.84, "F4": -0.65, "F5": -0.71, "F6": -0.83, "F7": -0.57}, "work_function_eV": {"the_layer_alone": 4.58, "with_it": 5.54}, "moment_of_the_cell_μB": 0.48, "wavenumbers_cm-1": "196i 67 89 117 130 148 183 186 215 238 257 287 299 315 354 372 434 442 455 484 588", "structure_Å": "Mo1 0.00 0.00 2.01; F2 1.83 0.79 2.34; F3 -2.16 -0.20 2.38; F4 -0.44 1.95 2.10; F5 1.74 -1.34 1.40; F6 -0.42 -2.07 2.47; F7 -0.22 0.16 3.89; Mo(s) -0.83 -0.08 -0.70; Mo(s) 0.11 2.30 0.07; Mo(s) 2.18 0.52 0.20; Al(l) -3.05 -0.65 0.92; Al(l) -1.05 -2.72 0.93; Mo(s) 1.20 -1.97 -0.67"}}, "notes": ["On the clean face's lowest proposed path DFT found no saddle, as it only falls towards the products, so there is no top to compare.", "Where a top lies below the reactants or the products, the barrier is only the rise to the higher of those."], "run_times": ["a search for a fragment's layers with the learned potential PET-MAD (90 atoms): 1,869 s on 16 vCPUs (AMD EPYC).", "anneals by molecular dynamics, and relaxations with a learned potential, and not DFT (72 atoms): 137 s on one shared H100.", "relaxations with a learned potential, and not DFT (72 atoms): 1 s on one shared H100.", "rev-vdW-DF2 relaxation of a slab in our DFT code, 3 runs (72 atoms): 42 to 82 s each on 16 vCPUs (AMD EPYC).", "rev-vdW-DF2 single point on a slab in our DFT code, with a search for lower electronic states, 3 runs (72 to 79 atoms): 49 to 1,090 s each on 16 vCPUs (AMD EPYC, Intel Xeon).", "a search for a fragment's poses with the learned potential PET-MAD (79 atoms): 699 s on 16 vCPUs (Intel Xeon).", "a search for a step's saddles with the learned potential PET-MAD (79 atoms): 1,109 s on 16 vCPUs (Intel Xeon).", "rev-vdW-DF2 search for a saddle and its ends in our DFT code, with the learned potential PET-MAD choosing the steps (79 atoms): 3,585 s on 16 vCPUs (Intel Xeon).", "r²SCAN+rVV10 single point on a slab in our DFT code, with a search for lower electronic states, 2 runs (72 to 79 atoms): 114 to 1,265 s each on 16 vCPUs (AMD EPYC).", "optB88-vdW single point on a slab in our DFT code, with a search for lower electronic states, 2 runs (72 to 79 atoms): 66 to 680 s each on 16 vCPUs (AMD EPYC, Intel Xeon).", "RPBE single point on a slab in our DFT code, with a search for lower electronic states, 2 runs (72 to 79 atoms): 54 to 229 s each on 16 vCPUs (AMD EPYC).", "rev-vdW-DF2 force constants of an adsorbate by finite differences in our DFT code, 2 runs (79 atoms): 518 to 929 s each on 16 vCPUs (AMD EPYC, Intel Xeon)."]}